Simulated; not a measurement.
{"formula": "Ti3InC", "space_group": "Pm-3m", "property": "thermal expansion", "method": {"name": "the quasi-harmonic approximation to first order (Grüneisen's relation), by finite displacements in r²SCAN", "program": "The DFT code for the forces and stresses, with our own scripts for the phonons and their sums", "known_error": "In our test of r²SCAN on 24 metals, mostly elements, the mean coefficient near 300 K was typically 10% from the measured one, and nine in ten were within 27%."}, "notes": ["The phonons are frozen waves at 2 special wavevectors, in supercells of up to 20 atoms, with the crystal pulled and pushed by up to 0.8%.", "The modes and the stiffness are kept as at 0 K, so above 300 K a real crystal's coefficient usually rises further than these do.", "The full quasi-harmonic approximation, which lets the crystal soften as it swells and here, as a simplification, takes each frequency as a straight line in the strain, is no surer than the first order.", "In our test, a finer set of wavevectors typically moved the Grüneisen parameter of a group of modes by under 0.1, but by up to 0.4, and its mean frequency by up to 6%.", "The listed modes are at the volume of 0 K, and their Grüneisen parameters are for pressure from all sides. A single mode's is less sure than a group's, above all at a low frequency.", "Left out are defects, melting and other changes of phase, and any anharmonicity beyond the modes' shift with strain.", "A mean coefficient is over the directions, and at one temperature unless a range is named. The bulk moduli are Reuss's bound. Those at 0 and 300 K are the static lattice's at those temperatures' volumes, so they have only the softening that comes from swelling. The modes are grouped by frequency, and their Grüneisen parameters are weighted by heat capacity. Those, the thermal pressures and any compliances are at the volume of 0 K with zero-point motion, and the mean coefficient is the thermal pressure over three times the modulus there.", "Wavevectors q are in the reciprocal axes of the conventional cell."], "values": {"mean_linear_expansion_at_300_K_1e-6_per_K": 7.1, "mean_linear_expansion_by_temperature_1e-6_per_K": {"100 K": 3.5, "200 K": 6.0, "300 K": 7.1, "400 K": 7.7, "500 K": 8.0, "700 K": 8.4, "1000 K": 8.7, "1300 K": 8.9}, "mean_linear_expansion_from_300_to_1000_K_1e-6_per_K": 8.2, "fully_quasi_harmonic_expansion_at_300_K_1e-6_per_K": 7.3, "electrons_part_of_expansion_1e-6_per_K": 0.2, "mean_gruneisen_parameter_at_300_K": 1.39, "mean_frequency_by_third_of_the_modes_cm-1": {"lowest": 130, "middle": 224, "highest": 479}, "gruneisen_parameter_by_third_of_the_modes": {"lowest": 1.2, "middle": 1.5, "highest": 1.6}, "part_of_mean_expansion_by_third_of_the_modes_1e-6_per_K": {"lowest": 2.2, "middle": 2.7, "highest": 2.0}, "thermal_pressure_at_300_K_MPa_per_K": 3.3, "zero_point_swelling_percent_of_volume": 0.53, "volume_at_300_K_Å3_per_atom": 15.29, "density_at_300_K_g_per_cm3": 5.87, "static_bulk_modulus_GPa": 156, "bulk_modulus_at_0_K_GPa": 153, "bulk_modulus_at_300_K_GPa": 151, "heat_capacity_at_constant_pressure_at_300_K_J_per_K_mol_atoms": 21.6, "specific_heat_at_300_K_J_per_g_K": 0.4, "electrons_part_of_heat_capacity_J_per_K_mol_atoms": 0.5, "calculated_wavevectors": [{"at": "q = (1/4, 1/4, 0)", "percent_of_zone": 50.0, "modes_as_cm-1_and_gruneisen_parameter": [[81, 0.8], [96, 1.3], [132, 1.5], [166, 1.5], [178, 1.71], [180, 1.61], [217, 1.34], [226, 1.17], [234, 1.36], [250, 1.37], [262, 1.46], [287, 1.39], [611, 1.6], [612, 1.6], [625, 1.67]]}, {"at": "q = (1/2, 1/4, 1/4)", "percent_of_zone": 50.0, "modes_as_cm-1_and_gruneisen_parameter": [[108, 0.8], [114, 1.0], [116, 1.1], [155, 1.6], [163, 1.0], [168, 1.3], [224, 1.71], [228, 1.44], [249, 1.63], [255, 1.51], [270, 1.65], [332, 1.86], [588, 1.49], [602, 1.61], [604, 1.61]]}]}, "structure": {"cell": {"a": 4.232}, "sites": [["Ti", "3c", 0, 0.5, 0.5], ["In", "1a", 0, 0, 0], ["C", "1b", 0.5, 0.5, 0.5]], "relaxed_in": "r²SCAN", "starting_structure": "a calculated one from the Materials Project"}, "ground_state": {"method": "r²SCAN", "program": "dft", "energy_above_hull_meV_per_atom": 0, "magnetic_order": "none"}, "notes_on_the_results": {"notes": ["The wavevectors were chosen by the learned potentials PET-OMAD and PET-MAD, which give 7.8 and 6.5 × 10⁻⁶/K for the mean coefficient at 300 K, on structures that the potentials relaxed and DFT didn't. In our tests such a set typically missed a denser one's mean coefficient by 1%, and one time in ten by 4%.", "No mode at these wavevectors has a negative Grüneisen parameter.", "In DFT the crystal has no imaginary mode at the wavevectors that were calculated for these numbers, near the volume that zero-point motion gives it. The electrons are smeared by 0.25 eV, which can hide an instability that comes from states near the Fermi level. The crystal is stable throughout the zone in the learned potentials PET-OMAD, PET-MAD and PET-OMat, on structures that the potentials relaxed and DFT didn't.", "A separate calculation of its harmonic spectrum, by frozen waves, found no imaginary mode at its own wavevectors."]}, "run_times": {"this_property": ["The learned potential PET-OMAD, relaxation, and quasi-harmonic phonons in supercells (5-atom unit cell): 46 s on 4 vCPUs (AMD EPYC).", "The learned potential PET-MAD, relaxation, and quasi-harmonic phonons in supercells (5-atom unit cell): 78 s on 4 vCPUs (AMD EPYC).", "The learned potential PET-OMat, relaxation, and quasi-harmonic phonons in supercells (5-atom unit cell): 43 s on 4 vCPUs (AMD EPYC).", "r²SCAN single point, 6 runs (5 atoms, 1,372 k-points): 6 to 7 s each on 4 vCPUs (AMD EPYC), summing to 39 s.", "r²SCAN single point, 12 runs (20 atoms, 96 k-points): 16 to 38 s each on 16 vCPUs (AMD EPYC), summing to 4.8 min.", "Together these used 90 vCPU-minutes."]}}